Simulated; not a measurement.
{"formula": "Ti5Fe3", "space_group": "P4/mmm", "property": "Bader charges", "method": {"name": "r²SCAN, with Bader's analysis of an all-electron density by linearised augmented plane waves (LAPW), on the structure that was relaxed by PAW", "program": "The DFT code, after a first analysis in the DFT code", "known_error": "LAPW is used since a first analysis by PAW showed a very flat density between the atoms. There a small change of the density can create, remove or multiply the electrons outside the atoms, and the DFT code warns that even a small error or strain can change an atom's charge by over 1 e. We give no figure for LAPW's own error, and these values are for one functional, one volume and one k-mesh, and for its default basis. A larger basis can still change or remove a faint maximum."}, "notes": ["Sites are numbered by element in the order of the structure's list, and are given only where an element's atoms differ by 0.05 e or more.", "A Bader charge is not an oxidation state: in a salt it's usually smaller, and in an alloy it also counts how the atoms share the space.", "Our own script averages the atoms' charges, and gives any maximum of the density on a bond between two like atoms of a non-metal or metalloid to those atoms.", "Electrons between the atoms, as in an electride, count as an atom's unless the density has a maximum there.", "The remaining notes are on the crystal's structure and ground state.", "r²SCAN puts the magnetic metals Cr, Fe and Co too low in energy beside many of their compounds, so one that has been made can seem unstable, most of all where that element is among its competing phases."], "caution": "The crystal's structure or ground state is in some doubt; see the notes after the results.", "values": {"mean_charges_e": {"Ti": 0.9, "Fe": -1.44}, "charges_of_unlike_sites_e": {"Ti1": 1.28, "Ti2": 0.82, "Ti3": 0.8, "Fe1": -1.5, "Fe2": -1.41}, "mean_basin_volumes_Å3": {"Ti": 11.5, "Fe": 17.1}, "electrons_outside_the_atoms_per_formula_unit": 0.19}, "structure": {"cell": {"a": 2.965, "c": 12.467}, "sites": [["Ti", "1a", 0, 0, 0], ["Ti", "2g", 0, 0, 0.2338], ["Ti", "2h", 0.5, 0.5, 0.3833], ["Fe", "1b", 0, 0, 0.5], ["Fe", "2h", 0.5, 0.5, 0.1174]], "relaxed_in": "r²SCAN", "starting_structure": "a calculated one from the Alexandria database"}, "ground_state": {"method": "r²SCAN", "program": "dft", "energy_above_hull_meV_per_atom": 47, "magnetic_order": "ferromagnetic", "kind_of_order_is_decided_in_this_method": false}, "notes_on_the_results": {"notes": ["The density has maxima away from the nuclei, whose 0.19 electrons per formula unit belong to no atom.", "Those maxima are faint: on the way to a nearby nucleus the density falls by at most 0.15%. The charges of a formula unit's atoms add up to the electrons outside the atoms, and so depend on them too.", "A run by PAW on the same build, with a cutoff of 700 eV, has 0.18 electrons per formula unit outside the atoms, and the same charges within 0.01 e.", "The LAPW run was spin-polarised, and its cell of 8 atoms ended with an absolute magnetisation of 1.49 μB, for the first analysis's 1.34.", "The remaining notes are on the crystal's structure and ground state.", "The magnetic order is undecided, since the lowest states are too close to rank with confidence. DFT often gives a metal weak moments that the real one lacks, so this one's may not be real."]}, "run_times": {"this_property": ["r²SCAN single point with Bader charges (8 atoms, 864 k-points, spin-polarised): 2.1 min on 4 vCPUs (AMD EPYC).", "r²SCAN all-electron LAPW single point with Bader charges (8 atoms, 864 k-points, spin-polarised): 18 min on 4 vCPUs (Intel Xeon).", "r²SCAN single point with Bader charges (8 atoms, 864 k-points, spin-polarised, 700 eV cutoff): 63 s on 4 vCPUs (Intel Xeon).", "Together these used 83 vCPU-minutes."]}}